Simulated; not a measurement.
{"formula": "Se", "space_group": "P2_12_12_1", "property": "Bader charges", "method": {"name": "r²SCAN+rVV10, with Bader's analysis of the density", "program": "our DFT code", "known_error": "In our tests on over 100 crystals, our DFT code's and VASP's mean charges of an element differed by 0.01 e in the median, and by about 0.3 e at most, in perchlorates, where our DFT code's match a calculation with all the electrons."}, "notes": ["Sites are numbered by element in the order of the structure's list, and are given only where an element's atoms differ by 0.05 e or more.", "A Bader charge is not an oxidation state: in a salt it's usually smaller, and in an alloy it also counts how the atoms share the space.", "Our own script averages the atoms' charges, and gives any maximum of the density on a bond between two like atoms of a non-metal or metalloid to those atoms.", "The remaining notes are on the crystal's structure and ground state.", "The gap in r²SCAN+rVV10 is typically 20 to 30% too narrow, by our tests."], "caution": "The crystal's structure or ground state is in some doubt; see the notes after the results.", "values": {"mean_charges_e": {"Se": 0.0}, "charges_of_unlike_sites_e": {"Se1": -0.04, "Se2": 0.02, "Se3": 0.0, "Se4": 0.01}, "mean_basin_volumes_Å3": {"Se": 31.2}}, "structure": {"cell": {"a": 6.366, "b": 7.363, "c": 10.836}, "sites": [["Se", "4a", 0.1006, 0.0642, 0.0545], ["Se", "4a", 0.1298, 0.5674, 0.1161], ["Se", "4a", 0.2627, 0.8475, 0.1818], ["Se", "4a", 0.2433, 0.5159, 0.914]], "relaxed_in": "r²SCAN+rVV10", "starting_structure": "a calculated one from the Alexandria database"}, "ground_state": {"method": "r²SCAN+rVV10", "program": "our DFT code", "energy_above_hull_meV_per_atom": 66, "magnetic_order": "none"}, "notes_on_the_results": {"notes": ["The remaining notes are on the crystal's structure and ground state.", "Another structure of this formula, a measured one (COD 9008579) in space group P3_221, lies 66 meV per atom below the crystal."]}, "run_times": {"this_property": ["Our DFT code, r²SCAN+rVV10 single point with Bader charges (16 atoms, 90 k-points): 22 s on 16 vCPUs (Intel Xeon)."]}}